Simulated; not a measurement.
{"property": "XPS core-level shifts at a defect", "host": "rutile GeO₂", "formula": "GeO2", "space_group": "P4_2/mnm", "defect": "Si on a site of Ge next to an interstitial H", "symbol": "Si_Ge–H_i(+1)", "charge": 1, "series": ["Core-level shifts of Si in rutile GeO₂", "Core-level shifts of the host's atoms around a guest on a site of Ge next to an interstitial H in rutile GeO₂"], "method": "Every value is calculated by DFT, and not measured, in the plane-wave PAW program VASP 6.6.1. The cell has 144 sites, on a lattice from r²SCAN in our DFT code, with one mean-value k-point, a cutoff of 410 eV, a finer grid for the density than usual and the PAW files Ge_d_GW, H, O and Si_GW. The start is the lowest state of this charge in an earlier search of many sites, shapes and spins, in r²SCAN and HSE06. Its relaxation is in the meta-GGA r²SCAN, as a closed shell. That state's bonds, charges and core levels are used to choose at most three atoms, within 5.5 Å of the defect. On that structure, r²SCAN, the screened hybrid HSE06 and the GGA PBEsol give each one's binding energy as the difference of two total energies (ΔSCF), without and with a whole core hole. Its electron leaves the cell, the valence electrons relax, and the atoms and the other core electrons are held. The hole has no spin, and there is no spin–orbit coupling. Such an energy holds a constant of the PAW file, so only its shift is given, from a reference in the same supercell. Our own code aligns each cell with the perfect one by its far atoms' core levels, and takes out the potential of a charged defect's images, as Kumagai and Oba's point charges (Phys. Rev. B 89, 195205) in the crystal's calculated static permittivity. Bader charges are from critic2, with the smooth valence density summed in the whole density's basins, so they can differ from all-electron ones. The warm-ups start from neutral atoms' density, which in a charged cell draws a harmless warning from VASP's mixer (BRMIX).", "definitions": "A positive shift is to a higher binding energy. It's that between two peaks of one sample, with one Fermi level, in the limit of few defects. A defect that moves the Fermi level also moves all the peaks together, which isn't counted. A charged defect's own potential is counted, with no screening by free carriers or by a nearby defect of the other sign. The initial-state part is from the Kohn–Sham core level in the ground state, and the screening part is the rest, which is negative where the electrons screen the hole better than at the reference. The final state is the one that an SCF with a closed shell reached, and there are no satellites, widths or intensities. Few atoms lie beside a dilute defect, so a shift doesn't show that its peak could be seen. A small v is a vacancy.", "lab_check": "This method missed its lab check, whose mark was a mean miss of 25%. On 36 shifts of a host's atom with one or two known bonds changed, r²SCAN's mean miss was 0.63 eV, or 56% of the measured shifts' mean size (59% in HSE06 and 52% in PBEsol). Of the 34 that were measured at 0.3 eV or more, it gave 33 the right sign and 1 almost no shift, but it gave the smaller shift of Si–H in silicon the wrong sign. All are lines of O, C, Si, Ge or As, so no metal's line was checked, and none was measured at a lone defect in a bulk crystal. They are of the same bond at a surface, at an interface or in a film, where its strain, screening and charge differ. Our shift was too large in 13 of the 14 where our defect was charged (mostly O–H), and too small in 15 of the 22 where it was neutral. On 6 shifts between two forms of a guest, mostly in heavily doped or implanted samples, r²SCAN's mean miss was 2.55 eV (89%), with every sign right. Most of that miss is from two shifts in SiO₂ between forms of opposite charge, which it made about 2.5 times too large.", "known_error": "In our tests in r²SCAN, a cell about twice as large moved 35 shifts at 16 charged defects by a mean 0.02 eV (1.5% of their mean size) and at most 0.08, and 12 shifts at 6 neutral ones by a mean 0.04 eV (6%) and at most 0.15, at a deep defect in silicon. A cutoff of 600 eV with harder PAW files for the light elements moved 20 shifts by a mean 0.01 eV (0.7%). Like atoms' core levels in the perfect cells differ by up to 0.04 eV, and mostly by under 0.01, so a shift of under 0.1 eV means little. Searching 61 defects again, with three times the random moves, found a lower state at 7 of their 183 stable charges (4%).", "notes": ["H has no core level.", "In our tests on a few gas molecules, the frozen core of this PAW file for Si made Si 2p shifts about 10% larger than all-electron ΔSCF's in PySCF with bonds to F or Cl, and about 20% with bonds to O."], "lines": [{"line": "Si 2p", "atom": "Si2", "which": "the defect's own Si", "neighbours_in_r²SCAN": "6 O at 1.71 to 2.04 Å", "Bader_charge_in_r²SCAN_e": 3.24, "against": "the line of Si_Ge(0) in the same crystal", "shift_eV": {"r²SCAN": 0.42, "HSE06": 0.43, "PBEsol": 0.4}, "agreement_between_methods": "The three methods agree on the sign. They span 0.03 eV, or 7% of their mean size.", "parts_in_r²SCAN_eV": {"initial_state": 0.39, "screening": 0.03}, "alignment_and_images_included_in_r²SCAN_eV": 0.3, "reference_sites_in_r²SCAN": [{"neighbours": "6 O at 1.79 to 1.85 Å", "Bader_charge_e": 3.25}]}, {"line": "O 1s", "atom": "O3", "which": "an O that is bonded to H, and is on or near a site of its own, 1.0 Å from the nearest part of the defect", "neighbours_in_r²SCAN": "1 H at 0.99 Å, 2 Ge at 2.02 Å and 1 Si at 2.04 Å", "Bader_charge_in_r²SCAN_e": -1.35, "against": "the line of O in the perfect crystal", "shift_eV": {"r²SCAN": 2.17, "HSE06": 2.16, "PBEsol": 2.02}, "agreement_between_methods": "The three methods agree on the sign. They span 0.15 eV, or 7% of their mean size.", "parts_in_r²SCAN_eV": {"initial_state": 1.91, "screening": 0.26}, "alignment_and_images_included_in_r²SCAN_eV": 0.32, "reference_sites_in_r²SCAN": [{"neighbours": "3 Ge at 1.88 to 1.91 Å", "Bader_charge_e": -1.29}]}, {"line": "Ge 2p", "atom": "Ge13", "which": "of the Ge at and around the defect, the one with the largest initial-state shift, which is on or near a site of its own, 2.4 Å from the nearest part of the defect", "neighbours_in_r²SCAN": "6 O at 1.83 to 2.02 Å", "Bader_charge_in_r²SCAN_e": 2.57, "against": "the line of Ge in the perfect crystal", "shift_eV": {"r²SCAN": 0.55, "HSE06": 0.56, "PBEsol": 0.52}, "agreement_between_methods": "The three methods agree on the sign. They span 0.04 eV, or 7% of their mean size.", "parts_in_r²SCAN_eV": {"initial_state": 0.57, "screening": -0.02}, "alignment_and_images_included_in_r²SCAN_eV": 0.31, "reference_sites_in_r²SCAN": [{"neighbours": "6 O at 1.88 to 1.91 Å", "Bader_charge_e": 2.58}]}], "structure_in_r²SCAN": {"shape": "One H lies between the sites, with 1 O at 0.99 Å. One Si lies on a 6-fold site of Ge, with 6 O at 1.71 to 2.04 Å. Those two atoms are 2.25 Å apart.", "largest_force_eV_per_Å": 0.03, "triplet_above_the_closed_shell_at_this_structure_and_k_point_eV": 3.28, "nearest_and_most_shifted_atoms": {"columns": "atom, x, y and z (Å from the defect's middle), Bader charge (e), and initial-state shift (eV; Ge 2p, O 1s and Si 2p) from its own site in the perfect crystal, or for one of the defect's own atoms from its reference", "rows": ["H1 -1.094 0.260 0.000 +0.67 –", "Si2 1.095 -0.260 0.000 +3.24 +0.39", "O3 -0.484 1.038 0.000 -1.35 +1.91", "O4 2.293 -1.485 0.000 -1.43 +0.47", "O5 1.769 0.675 1.335 -1.41 +0.33", "O6 1.769 0.676 -1.334 -1.41 +0.32", "O7 0.142 -0.996 -1.338 -1.41 +0.31", "O8 0.142 -0.996 1.338 -1.41 +0.31", "O9 -2.088 -1.419 0.000 -1.30 +0.48", "O10 -2.636 0.730 -1.426 -1.30 +0.38", "O11 -2.636 0.730 1.427 -1.30 +0.38", "Ge12 -1.321 2.112 -1.485 +2.57 +0.57", "Ge13 -1.322 2.112 1.485 +2.57 +0.57", "Ge14 -3.548 -0.140 0.000 +2.58 +0.35", "O15 -2.116 2.908 0.000 -1.28 +0.55", "Ge16 0.931 -0.144 2.833 +2.58 +0.35", "O17 0.071 3.372 -1.419 -1.29 +0.42", "O18 0.071 3.372 1.420 -1.29 +0.42"]}, "references": {"Si_Ge(0)": "One Si lies on a 6-fold site of Ge, with 6 O at 1.79 to 1.85 Å."}, "primitive_cell_Å": ["0.0000 0.0000 2.8701", "4.4116 0.0000 0.0000", "0.0000 4.4116 0.0000"], "supercell_matrix": [[3, 0, 2], [-3, 2, 0], [-3, 0, 2]], "nearest_image_Å": 12.3}, "run_times": ["r²SCAN relaxation in VASP, with core levels and a triplet's single point, 2 runs (144 to 145 atoms): 933 to 1,057 s each on 16 vCPUs (AMD EPYC, Intel Xeon).", "r²SCAN relaxation of the perfect cell in VASP, with core levels (144 atoms): 446 s on 16 vCPUs (AMD EPYC).", "r²SCAN single point in VASP, and its Bader charges in critic2, 3 runs (144 to 145 atoms): 376 to 471 s each on 16 vCPUs (AMD EPYC, Intel Xeon).", "r²SCAN single points without a core hole and with each, in VASP, from a semilocal warm-up, 4 runs (144 to 145 atoms): 334 to 969 s each on 16 vCPUs (AMD EPYC, Intel Xeon).", "HSE06 single point without a core hole, in VASP, from a semilocal warm-up, 3 runs (144 to 145 atoms): 986 to 1,397 s each on 16 vCPUs (AMD EPYC).", "HSE06 single point with a core hole, in VASP, from a semilocal warm-up, 6 runs (144 to 145 atoms): 765 to 2,626 s each on 16 vCPUs (AMD EPYC, Intel Xeon).", "PBEsol single points without a core hole and with each, in VASP, from a semilocal warm-up, 4 runs (144 to 145 atoms): 226 to 734 s each on 16 vCPUs (AMD EPYC, Intel Xeon).", "PBEsol single point without a core hole, in VASP, from a semilocal warm-up (144 atoms): 263 s on 16 vCPUs (AMD EPYC)."]}